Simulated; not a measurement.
{"formula": "Y3CoAl3Ge2", "space_group": "P-62m", "property": "optical response and colour of a metal", "method": {"name": "r²SCAN", "program": "dft", "known_error": "In our tests on 21 metals, its reflectance near 633 nm missed the measured one by 4 percentage points in the median, but by 19 to 28 in copper, TiN and AuAl₂, and in an earlier test by 38 in VN."}, "notes": ["The spectrum is that of independent particles, without local fields or spin–orbit coupling. The free electrons' damping isn't calculated, but taken as 0.1 eV. The transitions between bands are smeared by 0.1 eV, and their lifetimes, which would smooth peaks and dips, are left out.", "A reflectance is a flat surface's at normal incidence, and the colour is that of its mirror reflection in daylight. They and ε are means over polarisations. The film is free-standing and has that mean ε, and the sunlight is AM1.5G. The sphere is far smaller than the wavelength, and a value for a range is a mean over photon energy.", "The lowest plasmon is taken as the first energy at which ε₁ rises through zero with an ε₂ under 2, or under 5 if that zero is sharp. The strongest peak of energy loss can lie far higher. Over 8 eV ε₁ often grazes zero, so the plasmon can be many eV wide, and another zero could have counted. Its energy hasn't been tested against measurement."], "values": {"unscreened_plasma_energy_of_free_electrons_eV": 2.79, "least_unscreened_plasma_energy_over_polarisations_eV": 2.61, "polarisation_of_plasmon_and_onset": "along c", "lowest_plasmon_eV": 15.27, "interband_onset_eV": null, "reflectance_percent": {"450 nm": 50, "550 nm": 51, "633 nm": 49, "650 nm": 49}, "permittivity_at_633_nm": {"ε1": 15, "ε2": 20}, "interband_ε2": {"0.5 eV": 12, "0.75 eV": 5.8, "1 eV": 13, "1.25 eV": 18, "1.5 eV": 22, "2 eV": 21, "3 eV": 20, "5 eV": 9.6}, "colour_CIELAB": {"L*": 76, "a*": -1, "b*": 0, "C*": 1}, "sunlight_absorbed_by_an_opaque_piece_percent": 51, "daylight_through_a_10_nm_film_percent": 19, "width_of_hyperbolic_range_eV": 0.0, "absorption_of_a_small_sphere_in_water_um2_per_um3": {"400 to 700 nm": 9.7, "700 to 1350 nm": 3.4}, "mean_interband_ε2_from_800_to_2500_nm": 14}, "structure": {"cell": {"a": 6.916, "c": 4.162}, "sites": [["Y", "3f", 0.4024, 0, 0], ["Co", "1a", 0, 0, 0], ["Al", "3g", 0.7746, 0, 0.5], ["Ge", "2d", "1/3", "2/3", 0.5]], "relaxed_in": "r²SCAN", "starting_structure": "a calculated one from the Alexandria database"}, "ground_state": {"method": "r²SCAN", "program": "dft", "energy_above_hull_meV_per_atom": 0, "magnetic_order": "none"}, "notes_on_the_results": {"notes": ["The free electrons' plasma energy is 2.79 eV (2.6 across c and 3.1 along c). The plasmon is given for light polarised along c, where the crystal conducts best. That polarisation's ε₁ first rises through zero at 0.63 eV, but with an ε₂ of 5.7 that is too damped to count as a plasmon. The lowest zero that is sharp, or has little loss, is the plasmon at 15.27 eV.", "Up to 8 eV, the mean ε₂ of the transitions between bands has local peaks of 23 at 1.4 eV and 24 at 2.2 eV. For light polarised along c, the ε₂ of the transitions between bands is already over 1 at 0.3 eV, the lowest energy that is looked at, so no onset is given. A clear window, in which it stays under 1 just above the plasmon, is looked for only where the plasmon lies under 5 eV.", "At 633 nm, depending on the polarisation, it reflects 52% across c and 44% along c, a contrast of 7 points by the unrounded values.", "Between 0.5 and 5 eV, a small sphere of it in water absorbs with its most prominent peak at 0.61 eV, where its cross-section for each volume is 6.6 μm² per μm³ and ε is −2.2 + 6.1i for the polarisation that absorbs most. By 5 eV that cross-section has risen further, to 54. The sphere's plasmon needs ε₁ near −3.5 and a small ε₂.", "From 4.02 eV to 4.36 eV, ε₁ is negative for one polarisation and positive for another, and that is the widest of several such stretches. But to count as hyperbolic it has to be larger in size than ε₂ in both, and no such range is 0.05 eV wide. Within that stretch it comes nearest at 4.24 eV, where ε is −5.4 + 13i across c and 1.3 + 13i along c."]}, "run_times": {"this_property": ["r²SCAN single point with independent-particle optics (9 atoms, 539 k-points, 117 bands, k·p interpolation between the k-points): 83 s on 4 vCPUs (AMD EPYC)."]}}